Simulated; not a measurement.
{"formula": "K3Pu3SnS8", "space_group": "R-3m", "property": "Bader charges", "method": {"name": "r²SCAN+rVV10, with Bader's analysis of the density", "program": "our DFT code", "known_error": "In our tests on over 100 crystals, our DFT code's and VASP's mean charges of an element differed by 0.01 e in the median, and by about 0.3 e at most, in perchlorates, where our DFT code's match a calculation with all the electrons."}, "notes": ["Sites are numbered by element in the order of the structure's list, and are given only where an element's atoms differ by 0.05 e or more.", "A Bader charge is not an oxidation state: in a salt it's usually smaller, and in an alloy it also counts how the atoms share the space.", "Our own script averages the atoms' charges, and gives any maximum of the density on a bond between two like atoms of a non-metal or metalloid to those atoms.", "Electrons between the atoms, as in an electride, count as an atom's unless the density has a maximum there.", "The values leave out spin–orbit coupling.", "The remaining notes are on the crystal's structure and ground state.", "A partly filled 5f shell has several states in r²SCAN, and a calculation can end in one that is up to 0.1 eV per atom above the lowest, with another gap and another ranking of the magnetic orders.", "r²SCAN puts the filled 5f levels of plutonium too high and the empty ones too low, which can close a gap, and then makes its magnetic order unreliable.", "r²SCAN+rVV10 can give a metal moments that are too large, or that the real one lacks, and can choose the wrong order."], "caution": "The crystal's structure or ground state is in some doubt; see the notes after the results.", "values": {"mean_charges_e": {"K": 0.82, "Pu": 1.85, "Sn": 1.55, "S": -1.19}, "charges_of_unlike_sites_e": {"S1": -1.28, "S2": -1.16}, "mean_basin_volumes_Å3": {"K": 21.5, "Pu": 20.5, "Sn": 16.2, "S": 32.8}}, "structure": {"cell": {"a": 8.094, "c": 21.984}, "sites": [["K", "9d", 0.5, 0, 0.5], ["Pu", "9e", 0.5, 0, 0], ["Sn", "3a", 0, 0, 0], ["S", "6c", 0, 0, 0.2646], ["S", "18h", 0.1745, 0.8255, 0.6016]], "relaxed_in": "r²SCAN+rVV10", "starting_structure": "a calculated one from the Alexandria database"}, "ground_state": {"method": "r²SCAN+rVV10", "program": "our DFT code", "energy_above_hull_meV_per_atom": 28, "magnetic_order": "ferromagnetic", "kind_of_order_is_decided_in_this_method": false}, "notes_on_the_results": {"notes": ["The basins leave out 3% of the cell, where the density is under 0.001 electrons per bohr³.", "The remaining notes are on the crystal's structure and ground state.", "The ground state's moments on plutonium are the spins alone, without the orbital moments that spin–orbit coupling brings. The real moments on plutonium, and their order, may be quite different, or they may vanish.", "The magnetic order is undecided, since the lowest states are too close to rank with confidence."]}, "run_times": {"this_property": ["Our DFT code, r²SCAN+rVV10 single point with Bader charges (15 atoms, 6×6×6 k-mesh, spin-polarised): 67 s on 16 vCPUs (Intel Xeon)."]}}